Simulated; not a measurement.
{"formula": "Li2ZnGe", "space_group": "F-43m", "property": "the gap's shift by zero-point motion and by warming, and its slope", "method": {"name": "the gap with temperature, starting from the crystal as relaxed in r²SCAN", "program": "VASP 6.6.1; our DFT code; the learned potential PET-OMAD; the learned potential PET-MAD", "settings": {"functional": "r2SCAN"}, "run_in": "r²SCAN", "by_quantity": ["band gap: r²SCAN's gap plus its shift to 300 K, by r²SCAN's harmonic phonons, and in part a learned potential's expansion of a structure that it relaxed and DFT didn't", "slope of the gap with temperature, zero-point shift of the gap: r²SCAN's harmonic phonons, and in part a learned potential's expansion of a structure that it relaxed and DFT didn't"], "in_general": "Second-order perturbation theory (Allen, Heine and Cardona, non-adiabatic) shifts the ground state's band edges by PBEsol's or r²SCAN's harmonic phonons, corrected for long polar waves. Thermal expansion comes from a learned potential, which relaxes the crystal itself, and its effect from the ground state's method. Anharmonicity, spin–orbit coupling and excitons are omitted. PBE's zero-point shifts mostly lie within 25% of measured ones (Miglio and others, 2020), and slopes are usually too gentle. A run that names no functional takes r²SCAN where the tool allows that for the crystal, and otherwise PBEsol. In our tests on 15 crystals, r²SCAN's zero-point shifts were 40% over measured ones at the median. PBEsol's shifts are ABINIT's or Quantum ESPRESSO 7.5's, with our own pseudopotentials. r²SCAN's are VASP's, from displaced supercells. Our scripts join the sums and work out α, the expansion, supercells' force constants and, outside ABINIT, the longest waves."}, "values": {"zero-point_shift_of_the_gap_with_r²SCAN's_phonons_in_meV": -38, "shift_of_the_gap_at_300_K_from_the_static_crystal's_with_r²SCAN's_phonons_in_meV": -105, "change_of_the_gap_with_temperature_near_300_K_with_r²SCAN's_phonons_in_meV/K": -0.3, "change_of_the_gap_with_temperature_near_300_K_at_a_fixed_lattice_with_r²SCAN's_phonons_in_meV/K": -0.232, "zero-point_shift_of_the_gap_at_a_fixed_lattice_with_r²SCAN's_phonons_in_meV": -27, "shift_of_the_gap_at_300_K_at_a_fixed_lattice_with_r²SCAN's_phonons_in_meV": -79, "band_gap_at_300_K_with_r²SCAN's_phonons_in_eV": 0.18, "Fröhlich_coupling_α_of_the_more_strongly_coupled_carrier_with_r²SCAN's_phonons": 0.2}, "structure": {"cell": {"a": 6.099}, "sites": [["Li", "4a", 0, 0, 0], ["Li", "4c", 0.25, 0.25, 0.25], ["Zn", "4b", 0.5, 0.5, 0.5], ["Ge", "4d", 0.75, 0.75, 0.75]], "relaxed_in": "r²SCAN", "starting_structure": "a measured one from the Crystallography Open Database"}, "notes_on_the_results": {"notes": ["The gap with temperature, by the non-adiabatic theory of Allen, Heine and Cardona in VASP, with r²SCAN's electrons and harmonic phonons in the ground state's own cell. Between the ground state's band edges this calculation has a gap of 0.29 eV.", "At a fixed lattice, zero-point motion moves the valence edge (at Γ) by −21 meV and the conduction edge (at X) by −48, and so the gap by −27. At 300 K these are −57, −136 and −79 meV.", "For comparison, the long-range field of polar phonons alone would bind a hole by 4 meV (α = 0.14, with ⟨√m⟩² = 0.22 electron masses), and an electron by 6 meV (α = 0.19, with ⟨√m⟩² = 0.41 electron masses). That is Fröhlich's αħω, with ε∞ = 21.7, ε₀ = 31.1 and a mean polar phonon of 32 meV. The Born charges and ε∞ are by perturbation theory in our DFT code, with r²SCAN.", "The phonons' mean energy is 28 meV. The atoms' root mean square displacements along one axis at 0 and 300 K are, in pm: Li 9.3 and 13.8; Zn 4.8 and 10.3; Ge 4.2 and 8.6.", "The thermal expansion is by the quasi-harmonic approximation to first order, in the learned potential PET-OMAD, on a structure that the potential relaxed and DFT didn't. Put on the ground state's own cell, it changes the volume by +1.36% at 0 K and +3.12% at 300 K. In r²SCAN that moves the gap by −11 and −26 meV, with a slope of −0.068 meV/K near 300 K. A second learned potential, PET-MAD, gives its own expansion, likewise of a structure that it relaxed, by which the gap in r²SCAN moves by −12 and −26 meV, with a slope of −0.067 meV/K. Such potentials' expansions are typically 10 to 20% off measurement.", "In all, the gap lies −38 meV from the static crystal's at 0 K, and −105 meV at 300 K. Near 300 K it changes by −0.300 meV/K: −0.232 by vibrations and −0.068 by expansion. With r²SCAN's static gap of 0.29 eV, that leaves 0.18 eV at 300 K.", "The phonons were calculated in one supercell, of 64 atoms and with one wave vector for its electrons, and interpolated to a mesh of 28×28×28, with a correction for longer polar waves. Halving that mesh moves the shifts at 0 and 300 K by 3 and 1 meV, and the slope by 0.01 meV/K. The gap is narrower than any on which the supercell's one wave vector has been tested, so that may screen the vibrations wrongly."], "on_the_method": {"caveats": ["A second learned potential, PET-MAD, gives its own expansion, likewise of a structure that it relaxed, by which the gap in r²SCAN moves by −12 and −26 meV, with a slope of −0.067 meV/K. Such potentials' expansions are typically 10 to 20% off measurement."]}}, "run_times": {"this_calculation": ["Our DFT code, r²SCAN single point, 8 runs (4 atoms): from 3 s (7×7×7 k-mesh) to 4 s (9×9×9 k-mesh) on 4 vCPUs (AMD EPYC), summing to 31 s.", "Our DFT code, r²SCAN DFPT permittivity and Born charges with their ground state (4 atoms, 7×7×7 k-mesh, 11×11×11 k-mesh for the density and further k-points of its own for the field's response): 15 s on 4 vCPUs (AMD EPYC).", "The learned potential PET-OMAD, relaxation, and quasi-harmonic phonons in supercells (4-atom unit cell): 29 s on 4 vCPUs (AMD EPYC).", "Our DFT code, r²SCAN single point with band energies, 8 runs (4 atoms, 7×7×7 k-mesh): from 3 s (bands at 4 k-points) to 5 s (bands at 73 k-points) on 4 vCPUs (AMD EPYC), summing to 34 s.", "The learned potential PET-MAD, relaxation, and quasi-harmonic phonons in supercells (4-atom unit cell): 42 s on 4 vCPUs (AMD EPYC)."]}}